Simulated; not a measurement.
{"formula": "Sr2Pd2In", "space_group": "Immm", "property": "orbital make-up of the electronic states", "method": {"name": "r²SCAN, with Löwdin's projections of the states", "program": "our DFT code", "known_error": "In our tests on 61 crystals, our DFT code and VASP agreed within 0.05 eV on a centre and 1 point on a share nine times in ten, but another choice of orbitals often changes a share by 10 to 60% of itself, and typically moves a centre by 0.1 eV, or by 0.3 for an early metal's d and 0.7 for a metal's p."}, "notes": ["Our DFT code projects the states on free atoms' orbitals, made orthogonal by Löwdin's method, and our own script averages over energy, so counts and shares are approximate.", "A shell's centre is the mean energy of the middle 80% of its filled states, over all its element's atoms, and its marks are the means around their 10% and 90% points. Its count includes its share of the bonds, so a formally empty shell has one too.", "Energies are from the Fermi level, and states are counted down to −12 eV, or −17 for In 5s and In 5p. A shell may have gaps between its marks, so its centre is a mean and needn't be a level. Weight in a distant band can pull a mark far out, and the centre too.", "Densities of states are of both spins, and are converged to about 5%, except beside narrow peaks and in dips. Those at the Fermi level are averaged over about 0.1 eV, so beside a steep edge they take in its tail.", "The rest of the states lies in shells that aren't named, such as most elements' outer s, or in no orbital, as between the atoms. Most metals' empty p shells aren't projected on, so their neighbours' counts and shares take in part of that weight.", "The empty d shell of Sr is projected on for the shares, and not for the counts.", "The d shell of Sr is wide enough to take in part of the neighbours' states, so its weight at the Fermi level can be too high.", "These states are calculated without spin–orbit coupling, which would split In 5p."], "caution": "The crystal's structure or ground state is in some doubt; see the notes after the results.", "values": {"filled_shells": {"Pd 4d": {"electrons_per_atom": 9.5, "centre_eV": -2.83, "lower_mark_eV": -3.6, "upper_mark_eV": -2.0}, "In 5s": {"electrons_per_atom": 1.5, "centre_eV": -5.54, "lower_mark_eV": -6.7, "upper_mark_eV": -1.3}, "In 5p": {"electrons_per_atom": 2.6, "centre_eV": -2.02, "lower_mark_eV": -3.9, "upper_mark_eV": -0.2}}, "states_at_the_fermi_level_per_eV_per_atom": 0.46, "mean_states_per_eV_per_atom_in_ranges_from_the_fermi_level": {"−1.5 to 0 eV": 0.43, "−0.3 to 0 eV": 0.52, "0 to 0.3 eV": 0.54, "0 to 1.5 eV": 0.54}, "shares_at_the_fermi_level_percent": {"In 5p": 37, "Sr 4d": 30, "Pd 4d": 17, "In 5s": 2, "the rest": 14}, "states_at_the_fermi_level_per_eV_per_atom_of_its_element": {"Sr 4d": 0.35, "Pd 4d": 0.2, "In 5s": 0.037, "In 5p": 0.84}}, "structure": {"cell": {"a": 4.541, "b": 5.983, "c": 9.499}, "sites": [["Sr", "4i", 0, 0, 0.3012], ["Pd", "4g", 0, 0.2605, 0], ["In", "2b", 0, 0.5, 0.5]], "relaxed_in": "r²SCAN", "starting_structure": "a guess, made by putting other elements into a known structure and scaling its cell"}, "ground_state": {"method": "r²SCAN", "program": "our DFT code", "energy_above_hull_meV_per_atom": 26, "magnetic_order": "ferromagnetic", "kind_of_order_is_decided_in_this_method": false}, "notes_on_the_results": {"notes": ["Within 1.5 eV of the Fermi level the density of states, per eV and atom and averaged over about 0.1 eV, is highest (0.72) at +1.40 eV. Within 1.5 eV of the Fermi level it is lowest (0.34) at −1.00 eV.", "The remaining notes are on the crystal's structure and ground state.", "The crystal lies 26 meV per atom above another structure of this formula, a measured one (COD 7222639) in space group C2/c.", "DFT often gives a metal weak moments that the real one lacks, so this one's may not be real."]}, "run_times": {"this_property": ["Our DFT code, r²SCAN single point with density of states, 2 runs (5 atoms, 9×9×9 k-mesh, 16×16×16 k-mesh for the density of states, spin-polarised): 59 to 60 s each on 16 vCPUs (Intel Xeon).", "Of these, the runs added for the analysis of the shells (methods run: r²SCAN) used 16 vCPU-minutes.", "Of these, the runs added for the analysis of the Fermi level (methods run: r²SCAN) used 16 vCPU-minutes.", "A calculation may also rest on runs that weren't added for it."]}}